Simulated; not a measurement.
{"formula": "LaNi4Al8", "space_group": "I4/mmm", "property": "orbital make-up of the electronic states", "method": {"name": "r²SCAN, with Löwdin's projections of the states", "program": "our DFT code", "known_error": "In our tests on 61 crystals, our DFT code and VASP agreed within 0.05 eV on a centre and 1 point on a share nine times in ten, but another choice of orbitals often changes a share by 10 to 60% of itself, and typically moves a centre by 0.1 eV, or by 0.3 for an early metal's d and 0.7 for a metal's p."}, "notes": ["Our DFT code projects the states on free atoms' orbitals, made orthogonal by Löwdin's method, and our own script averages over energy, so counts and shares are approximate.", "A shell's centre is the mean energy of the middle 80% of its filled states, over all its element's atoms, and its marks are the means around their 10% and 90% points. Its count includes its share of the bonds, so a formally empty shell has one too.", "Energies are from the Fermi level, and states are counted down to −12 eV, or −17 for La 5d and Al 3p. A shell may have gaps between its marks, so its centre is a mean and needn't be a level. Weight in a distant band can pull a mark far out, and the centre too.", "Densities of states are of both spins, and are converged to about 5%, except beside narrow peaks and in dips. Those at the Fermi level are averaged over about 0.1 eV, so beside a steep edge they take in its tail.", "The rest of the states lies in shells that aren't named, such as most elements' outer s, or in no orbital, as between the atoms. Most metals' empty p shells aren't projected on, so their neighbours' counts and shares take in part of that weight.", "The d shell of La is wide enough to take in part of the neighbours' states, so its weight in the filled states and at the Fermi level can be too high.", "The f shell of La is empty in the free atom, so its count is mixed in from other states, and its weight in the filled states and at the Fermi level depends much on the projection."], "values": {"filled_shells": {"La 5d": {"electrons_per_atom": 2.8, "centre_eV": -2.83, "lower_mark_eV": -6.5, "upper_mark_eV": -0.6}, "La 4f": {"electrons_per_atom": 0.2, "centre_eV": -2.05, "lower_mark_eV": -4.6, "upper_mark_eV": -0.3}, "Ni 3d": {"electrons_per_atom": 8.9, "centre_eV": -2.26, "lower_mark_eV": -3.7, "upper_mark_eV": -1.1}, "Al 3p": {"electrons_per_atom": 2.3, "centre_eV": -4.01, "lower_mark_eV": -8.5, "upper_mark_eV": -1.0}}, "states_at_the_fermi_level_per_eV_per_atom": 0.37, "mean_states_per_eV_per_atom_in_ranges_from_the_fermi_level": {"−1.5 to 0 eV": 0.64, "−0.3 to 0 eV": 0.32, "0 to 0.3 eV": 0.37, "0 to 1.5 eV": 0.3}, "shares_at_the_fermi_level_percent": {"Ni 3d": 42, "Al 3p": 33, "La 5d": 11, "La 4f": 2, "the rest": 12}, "states_at_the_fermi_level_per_eV_per_atom_of_its_element": {"La 5d": 0.55, "La 4f": 0.076, "Ni 3d": 0.5, "Al 3p": 0.2}}, "structure": {"cell": {"a": 8.674, "c": 5.07}, "sites": [["La", "2a", 0, 0, 0], ["Ni", "8f", 0.25, 0.25, 0.25], ["Al", "8i", 0.3467, 0, 0], ["Al", "8j", 0.274, 0.5, 0]], "relaxed_in": "r²SCAN", "starting_structure": "a calculated one from the Alexandria database"}, "ground_state": {"method": "r²SCAN", "program": "our DFT code", "energy_above_hull_meV_per_atom": 64, "magnetic_order": "none"}, "notes_on_the_results": {"notes": ["Within 1.5 eV of the Fermi level the density of states, per eV and atom and averaged over about 0.1 eV, is highest (1.52) at −1.40 eV. Within 1.5 eV of the Fermi level it is lowest (0.22) at +0.95 eV."]}, "run_times": {"this_property": ["Our DFT code, r²SCAN single point with density of states (13 atoms, 8×8×8 k-mesh, 15×15×15 k-mesh for the density of states): 25 s on 16 vCPUs (AMD EPYC)."]}}